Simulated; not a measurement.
{"material": "amorphous SiO₂/largely crystalline HfO₂ with an oxide layer of 50% Ca and 50% U", "family": "dipole layers between amorphous silica and largely crystalline hafnia", "design": {"dopant": "U", "codopant": "Ca", "share": 50}, "added_cations_1e14_per_cm2": {"Ca": 3.63, "U": 3.63}, "method": "Learned potentials made this structure. NEP89 quenched the two films, and PET-MAD relaxed them, and then, with every mass set to 25 u, melted the middle of the stack at 5000 K, held it at 3200 K for 4.5 ps, cooled it to 1400 K in 9 ps and then to 100 K, and relaxed it. r²SCAN at 500 eV (PAW, Γ point, dipole correction) then relaxed it for up to 12 steps, towards 0.12 eV/Å. Atoms tagged 0 stayed where the potentials put them, and those tagged 2 moved as one body. The undoped stacks' and crystalline oxides' values were calculated beforehand in the DFT code, with the same PAW files. A threshold shift is the vacuum step of a blank, which is the same stack with a layer of HfO₂, less this stack's.", "check_against_measurements": "This method missed its check: for six elements, differences between mean shifts were 0.32 V off, where 0.25 was allowed and predicting no change gives 0.44. That supports a large change's direction, and not its size. The other quantities are unchecked. No measured shift was compared for Ca. No measured shift was compared for U.", "limits": "There is no silicon channel, gate metal or fixed charge, and the layer was put at the interface by hand. The potentials have no explicit long-range electrostatics. PET-MAD's energies favour large dipoles more than r²SCAN's do, so it probably exaggerates differences between layers. The slab's free faces can set its gap. The melt's height is fixed by an assumed volume for each oxide, which the added thickness mostly repeats.", "note": "This is one small glass. Its step scatters from glass to glass by 0.6 to 1.2 V, depending on the layer, so only the mean of many is a prediction. A state's shares are as the DFT code divides it among the atoms, and another division would give other shares.", "zero_of_the_shifts": "The blank only adds HfO₂ to HfO₂, which should shift nothing, yet its vacuum step lies 0.26 ± 0.05 V from that of the stack with no layer, for an unknown cause. So the zero of these shifts is unsure by about that much, and those from the blank were mostly more negative than the measured ones.", "threshold_shift_of_all_cells_V": {"mean": -0.321, "standard_error": 0.074, "cells": 124, "mean_from_the_stack_with_no_layer": -0.041}, "r2SCAN": {"vacuum_step_hafnia_less_silica_eV": -1.512, "slab_gap_eV": 0.905, "highest_filled_state_shares": {"O": 0.95, "Si": 0.04, "Hf": 0.0, "U": 0.0, "Ca": 0.02}, "lowest_empty_state_shares": {"O": 0.1, "Si": 0.0, "Hf": 0.0, "U": 0.9, "Ca": 0.0}, "threshold_shift_V": -0.058, "largest_force_left_eV_per_angstrom": 0.066, "dopants": {"Ca": {"effective_coordination_number": 4.56, "oxygen_bond_angstrom": 2.348, "share_of_its_oxygens_on_Si": 0.5, "share_of_its_oxygens_on_Hf": 0.39}, "U": {"effective_coordination_number": 4.3, "oxygen_bond_angstrom": 1.993, "share_of_its_oxygens_on_Si": 0.29, "share_of_its_oxygens_on_Hf": 0.35}}, "Si_O_Si_bridges": 41, "oxygens_on_one_Si": 15, "O_O_bonds": 0}, "structure_from_the_learned_potentials": {"cell_angstrom": [10.5, 10.5, 29.0], "elements": "O Si Si O O Si Si O O Si O O O O O O Si Si O O O O O Si O O O O O Si O O Si Si Si O O O O O Si O Si O O Si O Si O O O O O O Si Si Si O Si O Si O O O O O Si Si Si O O O O O O O Hf O O Hf Hf O Hf O Hf O O Hf O O O Hf O O Hf O Hf O O Hf O O O O Hf O O O Hf Hf O O O Hf O Hf O Hf O O O Hf O Hf O Hf O O O Hf O O Hf O O Hf O Hf O O O Hf O O U Ca U Ca O O U O O O O O O U O Ca O O O O O O O Ca", "tags": "011101101001001000001100111100000101100011010011010001100011010011011000122121121211212112122221111211222212211222212111211221121211122122112122111111111111111111111111", "positions_angstrom": [[3.617, 1.126, 7.198], [9.966, 0.81, 11.69], [7.018, 0.091, 11.024], [7.38, 0.552, 9.511], [2.63, 7.328, 5.371], [9.203, 6.664, 9.926], [2.801, 2.333, 11.255], [6.095, 4.151, 5.608], [0.81, 8.243, 12.471], [1.507, 3.139, 5.994], [9.418, 0.23, 5.825], [5.416, 6.679, 11.118], [2.141, 4.634, 5.755], [0.182, 6.115, 5.817], [6.209, 3.077, 9.983], [10.441, 2.784, 5.662], [6.279, 2.517, 5.798], [1.749, 6.162, 6.147], [7.219, 9.412, 6.677], [8.988, 1.961, 7.748], [4.188, 3.214, 11.514], [9.992, 2.333, 12.416], [2.459, 2.173, 5.097], [8.832, 9.543, 6.778], [8.904, 8.628, 13.867], [5.858, 1.072, 11.636], [2.709, 6.732, 16.305], [4.792, 9.738, 16.094], [9.32, 8.074, 6.382], [2.61, 7.685, 8.467], [4.846, 8.746, 6.138], [6.202, 2.205, 7.397], [6.778, 5.261, 6.599], [7.935, 9.13, 15.116], [9.443, 6.507, 6.753], [9.713, 1.502, 10.15], [6.66, 3.444, 12.553], [1.699, 2.822, 7.589], [9.465, 6.393, 8.385], [7.808, 2.2, 5.347], [2.698, 10.0, 19.021], [9.881, 8.045, 10.359], [3.26, 8.761, 5.914], [1.95, 8.156, 9.921], [5.09, 1.649, 5.082], [9.194, 1.832, 6.123], [2.914, 1.682, 9.746], [5.749, 2.686, 11.494], [9.324, 9.931, 8.276], [0.592, 10.282, 10.938], [3.969, 6.852, 8.78], [2.619, 8.9, 7.392], [6.53, 4.688, 8.098], [8.348, 0.326, 11.943], [10.445, 9.091, 13.612], [3.077, 2.262, 8.225], [6.088, 8.315, 7.044], [6.265, 6.781, 6.554], [0.753, 8.703, 10.864], [2.6, 1.401, 12.548], [3.602, 1.123, 5.567], [10.426, 0.152, 13.268], [8.343, 5.433, 6.254], [1.749, 6.509, 7.755], [6.483, 9.077, 11.083], [8.666, 7.819, 18.792], [5.746, 3.326, 8.475], [8.883, 0.876, 8.946], [6.202, 7.734, 10.176], [5.972, 8.356, 8.677], [3.092, 10.142, 5.064], [4.138, 3.494, 8.325], [6.727, 9.774, 20.235], [0.331, 7.97, 21.912], [0.38, 9.721, 23.867], [10.117, 0.161, 17.974], [1.746, 9.72, 22.392], [1.343, 4.477, 18.246], [9.43, 2.427, 19.515], [6.995, 2.713, 22.411], [10.32, 7.715, 19.91], [5.583, 0.968, 21.922], [7.88, 2.928, 18.11], [4.21, 2.648, 20.111], [9.586, 4.464, 23.503], [8.913, 9.163, 16.44], [8.438, 9.717, 23.932], [10.406, 4.331, 19.668], [1.561, 6.363, 20.218], [8.106, 4.463, 22.124], [7.369, 2.534, 16.155], [6.994, 6.214, 22.41], [3.181, 9.718, 23.927], [8.44, 6.217, 23.932], [1.745, 2.719, 22.389], [9.481, 9.786, 20.19], [5.472, 8.113, 19.782], [9.114, 4.546, 13.425], [1.536, 3.527, 13.958], [6.998, 9.715, 22.406], [1.604, 9.544, 20.176], [5.452, 6.167, 16.553], [5.624, 2.713, 23.883], [5.579, 4.462, 21.924], [1.744, 6.22, 22.392], [2.861, 7.97, 22.108], [6.363, 8.442, 17.999], [8.109, 7.965, 22.119], [9.585, 7.966, 23.502], [5.406, 4.37, 19.833], [6.3, 6.265, 20.149], [5.58, 7.959, 21.924], [8.439, 2.713, 23.936], [9.587, 0.966, 23.501], [5.625, 6.211, 23.883], [0.633, 9.371, 16.789], [0.329, 4.468, 21.911], [5.528, 1.104, 19.676], [2.594, 2.826, 16.499], [6.798, 7.991, 15.26], [0.382, 2.719, 23.868], [2.825, 2.95, 18.566], [4.188, 9.946, 19.671], [4.328, 4.467, 23.504], [5.624, 9.715, 23.873], [2.334, 6.29, 18.322], [9.466, 5.971, 20.251], [2.863, 0.967, 22.106], [4.572, 1.812, 14.867], [4.328, 7.966, 23.504], [1.397, 2.818, 20.248], [1.992, 5.806, 12.354], [0.231, 0.932, 19.804], [2.859, 4.472, 22.108], [0.381, 6.217, 23.869], [5.873, 1.17, 16.238], [0.334, 0.973, 21.91], [4.329, 0.966, 23.503], [7.04, 0.859, 18.15], [2.101, 1.006, 18.792], [8.111, 0.966, 22.116], [8.25, 9.683, 18.556], [3.182, 2.718, 23.919], [3.182, 6.22, 23.924], [2.516, 1.872, 14.763], [7.344, 5.544, 12.125], [0.265, 4.302, 12.474], [7.626, 6.173, 17.861], [9.584, 5.452, 10.937], [0.829, 8.623, 14.906], [4.931, 7.882, 16.352], [4.668, 1.678, 17.845], [3.769, 4.797, 18.78], [3.836, 7.469, 14.118], [7.254, 0.11, 14.97], [0.516, 5.928, 14.47], [3.994, 7.446, 18.658], [2.146, 6.692, 14.257], [6.462, 4.271, 18.186], [8.108, 2.162, 13.885], [1.675, 3.517, 11.121], [1.391, 0.538, 15.644], [6.795, 2.706, 20.181], [2.516, 9.359, 17.57], [0.692, 7.65, 18.024], [7.622, 6.871, 10.154], [9.116, 4.453, 18.021], [3.565, 5.609, 10.563]]}, "structure_after_r2SCAN": {"cell_angstrom": [10.5, 10.5, 29.0], "elements": "O Si Si O O Si Si O O Si O O O O O O Si Si O O O O O Si O O O O O Si O O Si Si Si O O O O O Si O Si O O Si O Si O O O O O O Si Si Si O Si O Si O O O O O Si Si Si O O O O O O O Hf O O Hf Hf O Hf O Hf O O Hf O O O Hf O O Hf O Hf O O Hf O O O O Hf O O O Hf Hf O O O Hf O Hf O Hf O O O Hf O Hf O Hf O O O Hf O O Hf O O Hf O Hf O O O Hf O O U Ca U Ca O O U O O O O O O U O Ca O O O O O O O Ca", "tags": "011101101001001000001100111100000101100011010011010001100011010011011000122121121211212112122221111211222212211222212111211221121211122122112122111111111111111111111111", "positions_angstrom": [[3.617, 1.126, 7.198], [9.982, 0.836, 11.636], [7.018, 0.109, 11.017], [7.366, 0.557, 9.5], [2.63, 7.328, 5.371], [9.214, 6.705, 9.915], [2.804, 2.356, 11.201], [6.095, 4.151, 5.608], [0.857, 8.264, 12.378], [1.507, 3.139, 5.994], [9.418, 0.23, 5.825], [5.429, 6.684, 11.109], [2.141, 4.634, 5.755], [0.182, 6.115, 5.817], [6.207, 3.077, 9.98], [10.441, 2.784, 5.662], [6.279, 2.517, 5.798], [1.749, 6.162, 6.147], [7.219, 9.412, 6.677], [8.988, 1.961, 7.748], [4.184, 3.221, 11.509], [10.085, 2.358, 12.362], [2.459, 2.173, 5.097], [8.832, 9.543, 6.778], [8.938, 8.613, 13.698], [5.872, 1.097, 11.65], [2.715, 6.797, 16.103], [4.799, 9.877, 15.824], [9.32, 8.074, 6.382], [2.61, 7.685, 8.467], [4.846, 8.746, 6.138], [6.202, 2.205, 7.397], [6.778, 5.261, 6.599], [7.974, 9.158, 14.934], [9.443, 6.507, 6.753], [9.696, 1.523, 10.122], [6.658, 3.503, 12.523], [1.699, 2.822, 7.589], [9.465, 6.393, 8.385], [7.808, 2.2, 5.347], [2.769, 10.078, 18.788], [9.882, 8.103, 10.31], [3.26, 8.761, 5.914], [1.967, 8.19, 9.892], [5.09, 1.649, 5.082], [9.194, 1.832, 6.123], [2.938, 1.658, 9.732], [5.75, 2.708, 11.49], [9.324, 9.931, 8.276], [0.621, 10.33, 10.882], [3.969, 6.852, 8.78], [2.619, 8.9, 7.392], [6.53, 4.688, 8.098], [8.362, 0.362, 11.917], [10.473, 9.102, 13.499], [3.077, 2.262, 8.225], [6.088, 8.315, 7.044], [6.265, 6.781, 6.554], [0.765, 8.752, 10.787], [2.616, 1.391, 12.482], [3.602, 1.123, 5.567], [10.448, 0.168, 13.204], [8.343, 5.433, 6.254], [1.749, 6.509, 7.755], [6.478, 9.098, 11.092], [8.633, 7.898, 18.629], [5.746, 3.326, 8.475], [8.866, 0.875, 8.93], [6.208, 7.755, 10.179], [5.972, 8.356, 8.677], [3.092, 10.142, 5.064], [4.138, 3.494, 8.325], [6.796, 9.867, 19.991], [0.414, 8.058, 21.665], [0.463, 9.81, 23.62], [10.136, 0.268, 17.741], [1.829, 9.808, 22.145], [1.432, 4.546, 17.999], [9.506, 2.526, 19.306], [7.078, 2.801, 22.164], [10.324, 7.778, 19.705], [5.666, 1.056, 21.675], [7.964, 3.027, 17.898], [4.291, 2.743, 19.885], [9.669, 4.552, 23.256], [8.95, 9.166, 16.256], [8.521, 9.805, 23.686], [10.489, 4.417, 19.429], [1.59, 6.42, 19.985], [8.189, 4.551, 21.877], [7.427, 2.616, 15.946], [7.078, 6.302, 22.163], [3.264, 9.806, 23.68], [8.523, 6.305, 23.685], [1.828, 2.807, 22.143], [9.55, 9.877, 19.954], [5.55, 8.191, 19.538], [9.132, 4.507, 13.363], [1.633, 3.579, 13.851], [7.081, 9.803, 22.159], [1.675, 9.637, 19.939], [5.399, 6.286, 16.3], [5.708, 2.801, 23.636], [5.662, 4.551, 21.677], [1.827, 6.308, 22.145], [2.944, 8.058, 21.861], [6.375, 8.559, 17.724], [8.192, 8.053, 21.872], [9.668, 8.054, 23.255], [5.503, 4.476, 19.578], [6.359, 6.354, 19.897], [5.663, 8.047, 21.677], [8.522, 2.801, 23.689], [9.67, 1.055, 23.254], [5.708, 6.3, 23.636], [0.66, 9.426, 16.637], [0.412, 4.556, 21.664], [5.599, 1.189, 19.457], [2.659, 2.835, 16.278], [6.832, 8.018, 15.05], [0.465, 2.807, 23.621], [2.906, 3.032, 18.377], [4.262, 10.036, 19.422], [4.411, 4.555, 23.258], [5.707, 9.804, 23.626], [2.398, 6.362, 18.128], [9.504, 6.023, 20.012], [2.946, 1.056, 21.859], [4.647, 1.97, 14.668], [4.411, 8.054, 23.258], [1.482, 2.9, 20.004], [2.073, 5.819, 12.236], [0.298, 1.018, 19.568], [2.942, 4.56, 21.862], [0.464, 6.305, 23.622], [5.946, 1.248, 16.05], [0.417, 1.061, 21.664], [4.412, 1.054, 23.256], [7.099, 0.946, 17.916], [2.169, 1.08, 18.54], [8.194, 1.054, 21.869], [8.291, 9.77, 18.344], [3.265, 2.806, 23.672], [3.265, 6.308, 23.677], [2.607, 1.858, 14.613], [7.338, 5.611, 12.142], [0.301, 4.343, 12.432], [7.734, 6.274, 17.498], [9.626, 5.524, 10.956], [0.859, 8.636, 14.786], [4.934, 8.016, 16.12], [4.735, 1.763, 17.628], [3.852, 4.884, 18.534], [3.85, 7.606, 13.957], [7.319, 0.147, 14.815], [0.538, 5.957, 14.279], [4.036, 7.527, 18.471], [2.179, 6.763, 14.084], [6.565, 4.394, 17.932], [8.161, 2.221, 13.763], [1.686, 3.536, 11.023], [1.41, 0.603, 15.506], [6.873, 2.805, 19.916], [2.574, 9.406, 17.347], [0.707, 7.724, 17.84], [7.639, 6.904, 10.171], [9.215, 4.525, 17.753], [3.635, 5.547, 10.472]]}, "run_times": ["melt and quench of 2 cells with the learned potential PET-MAD, 64 runs (168 atoms): 3,967 to 7,503 s each on 4 vCPUs (AMD EPYC).", "r²SCAN relaxation, 128 runs (168 atoms): 435 to 2,648 s each on 16 vCPUs (AMD EPYC, Intel Xeon).", "HSE06 single point, 4 runs (168 atoms): 721 to 2,052 s each on 16 vCPUs (AMD EPYC, Intel Xeon)."]}